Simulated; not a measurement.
{"series": "Core levels of the products of the adsorption of trimethylsilyl compounds, Me3SiX, on bare Ti(0001)", "what_changes": "the group X", "about": "These values are gathered from the members' own records, and the series may have further members that aren't given here. A pair of members is compared in the methods that have both. The methods disagree on it if two put it in opposite orders, each by more than any stated margin, and it's otherwise too close to tell if one is within that margin. Signs are counted likewise. A percentage is null where the mean size is within the margin. Agreement between methods doesn't show that they're right.", "quantities": [{"quantity": "Si 2p3/2 binding energy from the Fermi level, in eV", "methods_and_checks": ["Plane-wave PAW DFT in VASP 6.6.1, as the difference of total energies with and without a core hole, corrected on a surface for the hole's periodic images. Each functional takes the same structure, which r²SCAN+rVV10 in our DFT code relaxed, mostly from a learned potential's proposal. Each element's binding energies are tied to one measured line, so the functionals' agreement on their size shows little, and it's their changes between members that test them. The runs have a frozen core, and on our test molecules r²SCAN's 2p shifts of Al, Si, P and S were on average 6 to 7% larger than all-electron PySCF's, by up to 0.6 eV, and some metals' were off by as large a share or more. A small shift whose initial- and final-state parts nearly cancel can be off by a larger one. A member with unlike atoms of an element gives the sort that its note names. Unless the quantity names an element, that atom can be of another element from one member to the next, as the one that binds comes first. Outside metals each face has its own zero, its vacuum level, so a change of binding energy between faces includes that of their potentials, and spectra wouldn't show it as it stands. Members can differ in their site and coverage, and their own records have the known errors."], "members": [{"member": "SiMe3Cl", "note": "2p3/2 of Si in C3H7Si, bonded to 3 C, and to 4 Ti of the surface; its sort is unchecked against measurements", "r²SCAN": 99.98, "RPBE": 100.01, "PBEsol": 100.09}, {"member": "SiMe3(NMe2)", "note": "2p3/2 of Si in C5H14NSi, bonded to N and 3 C; its sort is unchecked against measurements", "r²SCAN": 101.37, "RPBE": 101.35, "PBEsol": 101.3}, {"member": "SiMe3(NHSiMe3)", "note": "2p3/2 of Si in C6H12NSi2, bonded to N and 3 C; its sort is unchecked against measurements", "r²SCAN": 100.63, "RPBE": 100.6, "PBEsol": 100.6}], "agreement": {"margin": 0.1, "all methods": {"on_each_member's_sign": {"agree": 3, "disagree": 0}, "on_each_pair's_order": {"agree": 3, "disagree": 0}}, "RPBE against r²SCAN": {"on_each_member's_sign": {"agree": 3, "disagree": 0}, "on_each_pair's_order": {"agree": 3, "disagree": 0}, "mean_difference": -0.00667, "mean_absolute_difference_as_percent_of_the_mean_size": 0.0, "mean_absolute_difference_in_changes_between_members_as_percent_of_their_mean_size": 4.3}, "PBEsol against r²SCAN": {"on_each_member's_sign": {"agree": 3, "disagree": 0}, "on_each_pair's_order": {"agree": 3, "disagree": 0}, "mean_difference": 0.00333, "mean_absolute_difference_as_percent_of_the_mean_size": 0.1, "mean_absolute_difference_in_changes_between_members_as_percent_of_their_mean_size": 12.9}}}, {"quantity": "shift of the named atom's line from the free molecule's, in eV", "methods_and_checks": ["Plane-wave PAW DFT in VASP 6.6.1, as the difference of total energies with and without a core hole, corrected on a surface for the hole's periodic images. Each functional takes the same structure, which r²SCAN+rVV10 in our DFT code relaxed, mostly from a learned potential's proposal. Each element's binding energies are tied to one measured line, so the functionals' agreement on their size shows little, and it's their changes between members that test them. The runs have a frozen core, and on our test molecules r²SCAN's 2p shifts of Al, Si, P and S were on average 6 to 7% larger than all-electron PySCF's, by up to 0.6 eV, and some metals' were off by as large a share or more. A small shift whose initial- and final-state parts nearly cancel can be off by a larger one. A member with unlike atoms of an element gives the sort that its note names. Unless the quantity names an element, that atom can be of another element from one member to the next, as the one that binds comes first. Outside metals each face has its own zero, its vacuum level, so a change of binding energy between faces includes that of their potentials, and spectra wouldn't show it as it stands. Members can differ in their site and coverage, and their own records have the known errors."], "members": [{"member": "SiMe3Cl", "note": "2p3/2 of Si in C3H7Si, bonded to 3 C, and to 4 Ti of the surface; counted from free SiMe3Cl's Si bonded to 3 C and Cl; its sort is unchecked against measurements", "r²SCAN": -2.37, "RPBE": -2.49, "PBEsol": -2.32}, {"member": "SiMe3(NMe2)", "note": "2p3/2 of Si in C5H14NSi, bonded to N and 3 C; counted from free SiMe3(NMe2)'s Si bonded to N and 3 C; its sort is unchecked against measurements", "r²SCAN": 0.07, "RPBE": -0.13, "PBEsol": -0.06}, {"member": "SiMe3(NHSiMe3)", "note": "2p3/2 of Si in C6H12NSi2, bonded to N and 3 C; counted from free SiMe3(NHSiMe3)'s Si bonded to N and 3 C; its sort is unchecked against measurements", "r²SCAN": -0.7, "RPBE": -0.9, "PBEsol": -0.79}], "agreement": {"margin": 0.1, "all methods": {"on_each_member's_sign": {"agree": 2, "disagree": 0, "too_close_to_tell": 1}, "on_each_pair's_order": {"agree": 3, "disagree": 0}}, "RPBE against r²SCAN": {"on_each_member's_sign": {"agree": 2, "disagree": 0, "too_close_to_tell": 1}, "on_each_pair's_order": {"agree": 3, "disagree": 0}, "mean_difference": -0.173, "mean_absolute_difference_as_percent_of_the_mean_size": 16.6, "mean_absolute_difference_in_changes_between_members_as_percent_of_their_mean_size": 3.3}, "PBEsol against r²SCAN": {"on_each_member's_sign": {"agree": 2, "disagree": 0, "too_close_to_tell": 1}, "on_each_pair's_order": {"agree": 3, "disagree": 0}, "mean_difference": -0.0567, "mean_absolute_difference_as_percent_of_the_mean_size": 8.6, "mean_absolute_difference_in_changes_between_members_as_percent_of_their_mean_size": 7.4}}}, {"quantity": "C 1s binding energy from the Fermi level, in eV", "methods_and_checks": ["Plane-wave PAW DFT in VASP 6.6.1, as the difference of total energies with and without a core hole, corrected on a surface for the hole's periodic images. Each functional takes the same structure, which r²SCAN+rVV10 in our DFT code relaxed, mostly from a learned potential's proposal. Each element's binding energies are tied to one measured line, so the functionals' agreement on their size shows little, and it's their changes between members that test them. The runs have a frozen core, and on our test molecules r²SCAN's 2p shifts of Al, Si, P and S were on average 6 to 7% larger than all-electron PySCF's, by up to 0.6 eV, and some metals' were off by as large a share or more. A small shift whose initial- and final-state parts nearly cancel can be off by a larger one. A member with unlike atoms of an element gives the sort that its note names. Unless the quantity names an element, that atom can be of another element from one member to the next, as the one that binds comes first. Outside metals each face has its own zero, its vacuum level, so a change of binding energy between faces includes that of their potentials, and spectra wouldn't show it as it stands. Members can differ in their site and coverage, and their own records have the known errors."], "members": [{"member": "SiMe3Cl", "note": "1s of C in C3H7Si, bonded to 2 H and Si, and to 3 Ti of the surface; its sort is unchecked against measurements", "r²SCAN": 283.54, "RPBE": 283.61, "PBEsol": 283.72}, {"member": "SiMe3(NMe2)", "note": "1s of C in C5H14NSi, bonded to 2 H and N, and to 3 Ti of the surface; its sort is unchecked against measurements", "r²SCAN": 285.08, "RPBE": 285.08, "PBEsol": 285.16}, {"member": "SiMe3(NHSiMe3)", "note": "1s of C in C6H12NSi2, bonded to H and Si, and to 3 Ti of the surface; its sort is unchecked against measurements", "r²SCAN": 282.24, "RPBE": 282.38, "PBEsol": 282.56}], "agreement": {"margin": 0.1, "all methods": {"on_each_member's_sign": {"agree": 3, "disagree": 0}, "on_each_pair's_order": {"agree": 3, "disagree": 0}}, "RPBE against r²SCAN": {"on_each_member's_sign": {"agree": 3, "disagree": 0}, "on_each_pair's_order": {"agree": 3, "disagree": 0}, "mean_difference": 0.07, "mean_absolute_difference_as_percent_of_the_mean_size": 0.0, "mean_absolute_difference_in_changes_between_members_as_percent_of_their_mean_size": 4.9}, "PBEsol against r²SCAN": {"on_each_member's_sign": {"agree": 3, "disagree": 0}, "on_each_pair's_order": {"agree": 3, "disagree": 0}, "mean_difference": 0.193, "mean_absolute_difference_as_percent_of_the_mean_size": 0.1, "mean_absolute_difference_in_changes_between_members_as_percent_of_their_mean_size": 8.5}}}, {"quantity": "shift from the substrate's own line, of a surface atom that the species has changed, in eV", "methods_and_checks": ["Plane-wave PAW DFT in VASP 6.6.1, as the difference of total energies with and without a core hole, corrected on a surface for the hole's periodic images. Each functional takes the same structure, which r²SCAN+rVV10 in our DFT code relaxed, mostly from a learned potential's proposal. Each element's binding energies are tied to one measured line, so the functionals' agreement on their size shows little, and it's their changes between members that test them. The runs have a frozen core, and on our test molecules r²SCAN's 2p shifts of Al, Si, P and S were on average 6 to 7% larger than all-electron PySCF's, by up to 0.6 eV, and some metals' were off by as large a share or more. A small shift whose initial- and final-state parts nearly cancel can be off by a larger one. A member with unlike atoms of an element gives the sort that its note names. Unless the quantity names an element, that atom can be of another element from one member to the next, as the one that binds comes first. Outside metals each face has its own zero, its vacuum level, so a change of binding energy between faces includes that of their potentials, and spectra wouldn't show it as it stands. Members can differ in their site and coverage, and their own records have the known errors."], "members": [{"member": "SiMe3Cl", "note": "2p3/2 of surface Ti bonded to H and 9 Ti, and to C and Si of the species; its sort is unchecked against measurements", "r²SCAN": -0.21, "RPBE": -0.15, "PBEsol": -0.15}, {"member": "SiMe3(NMe2)", "note": "2p3/2 of surface Ti bonded to 9 Ti, and to N and C of the species; its sort is unchecked against measurements", "r²SCAN": 0.13, "RPBE": 0.13, "PBEsol": 0.13}, {"member": "SiMe3(NHSiMe3)", "note": "2p3/2 of surface Ti bonded to 2 H and 9 Ti, and to C and N of the species; its sort is unchecked against measurements", "r²SCAN": 0.38, "RPBE": 0.37, "PBEsol": 0.35}], "agreement": {"margin": 0.1, "all methods": {"on_each_member's_sign": {"agree": 3, "disagree": 0}, "on_each_pair's_order": {"agree": 3, "disagree": 0}}, "RPBE against r²SCAN": {"on_each_member's_sign": {"agree": 3, "disagree": 0}, "on_each_pair's_order": {"agree": 3, "disagree": 0}, "mean_difference": 0.0167, "mean_absolute_difference_as_percent_of_the_mean_size": 9.7, "mean_absolute_difference_in_changes_between_members_as_percent_of_their_mean_size": 11.9}, "PBEsol against r²SCAN": {"on_each_member's_sign": {"agree": 3, "disagree": 0}, "on_each_pair's_order": {"agree": 3, "disagree": 0}, "mean_difference": 0.01, "mean_absolute_difference_as_percent_of_the_mean_size": 12.5, "mean_absolute_difference_in_changes_between_members_as_percent_of_their_mean_size": 15.3}}}, {"quantity": "N 1s binding energy from the Fermi level, in eV", "methods_and_checks": ["Plane-wave PAW DFT in VASP 6.6.1, as the difference of total energies with and without a core hole, corrected on a surface for the hole's periodic images. Each functional takes the same structure, which r²SCAN+rVV10 in our DFT code relaxed, mostly from a learned potential's proposal. Each element's binding energies are tied to one measured line, so the functionals' agreement on their size shows little, and it's their changes between members that test them. The runs have a frozen core, and on our test molecules r²SCAN's 2p shifts of Al, Si, P and S were on average 6 to 7% larger than all-electron PySCF's, by up to 0.6 eV, and some metals' were off by as large a share or more. A small shift whose initial- and final-state parts nearly cancel can be off by a larger one. A member with unlike atoms of an element gives the sort that its note names. Unless the quantity names an element, that atom can be of another element from one member to the next, as the one that binds comes first. Outside metals each face has its own zero, its vacuum level, so a change of binding energy between faces includes that of their potentials, and spectra wouldn't show it as it stands. Members can differ in their site and coverage, and their own records have the known errors."], "members": [{"member": "SiMe3(NMe2)", "note": "1s of N in C5H14NSi, bonded to 2 C and Si, and to Ti of the surface; its sort is unchecked against measurements", "r²SCAN": 399.43, "RPBE": 399.43, "PBEsol": 399.55}, {"member": "SiMe3(NHSiMe3)", "note": "1s of N in C6H12NSi2, bonded to 2 Si, and to 3 Ti of the surface; its sort is unchecked against measurements", "r²SCAN": 397.3, "RPBE": 397.32, "PBEsol": 397.51}], "agreement": {"margin": 0.1, "all methods": {"on_each_member's_sign": {"agree": 2, "disagree": 0}, "on_each_pair's_order": {"agree": 1, "disagree": 0}}, "RPBE against r²SCAN": {"on_each_member's_sign": {"agree": 2, "disagree": 0}, "on_each_pair's_order": {"agree": 1, "disagree": 0}, "mean_difference": 0.01, "mean_absolute_difference_as_percent_of_the_mean_size": 0.0, "mean_absolute_difference_in_changes_between_members_as_percent_of_their_mean_size": 0.9}, "PBEsol against r²SCAN": {"on_each_member's_sign": {"agree": 2, "disagree": 0}, "on_each_pair's_order": {"agree": 1, "disagree": 0}, "mean_difference": 0.165, "mean_absolute_difference_as_percent_of_the_mean_size": 0.0, "mean_absolute_difference_in_changes_between_members_as_percent_of_their_mean_size": 4.2}}}]}